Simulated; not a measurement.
{"formula": "Pd4AuSn", "space_group": "C2/m", "property": "orbital make-up of the electronic states", "method": {"name": "r²SCAN, with Löwdin's projections of the states", "program": "our DFT code", "known_error": "In our tests on 61 crystals, our DFT code and VASP agreed within 0.05 eV on a centre and 1 point on a share nine times in ten, but another choice of orbitals often changes a share by 10 to 60% of itself, and typically moves a centre by 0.1 eV, or by 0.3 for an early metal's d and 0.7 for a metal's p."}, "notes": ["Our DFT code projects the states on free atoms' orbitals, made orthogonal by Löwdin's method, and our own script averages over energy, so counts and shares are approximate.", "A shell's centre is the mean energy of the middle 80% of its filled states, over all its element's atoms, and its marks are the means around their 10% and 90% points. Its count includes its share of the bonds, so a formally empty shell has one too.", "Energies are from the Fermi level, and states are counted down to −12 eV, or −17 for Sn 5s and Sn 5p. A shell may have gaps between its marks, so its centre is a mean and needn't be a level. Weight in a distant band can pull a mark far out, and the centre too.", "Densities of states are of both spins, and are converged to about 5%, except beside narrow peaks and in dips. Those at the Fermi level are averaged over about 0.1 eV, so beside a steep edge they take in its tail.", "The rest of the states lies in shells that aren't named, such as most elements' outer s, or in no orbital, as between the atoms. Most metals' empty p shells aren't projected on, so their neighbours' counts and shares take in part of that weight.", "These states are calculated without spin–orbit coupling, which would split Au 5d and Sn 5p."], "structure": {"cell": {"a": 8.88, "b": 3.937, "c": 5.812, "beta": 108.26}, "sites": [["Pd", "4i", 0.3338, 0, 0.1699], ["Pd", "4i", 0.3358, 0, 0.6655], ["Au", "2a", 0, 0, 0], ["Sn", "2c", 0, 0, 0.5]], "relaxed_in": "r²SCAN", "starting_structure": "a calculated one from the Alexandria database"}, "values": {"filled_shells": {"Pd 4d": {"electrons_per_atom": 9.4, "centre_eV": -2.56, "lower_mark_eV": -4.8, "upper_mark_eV": -0.8}, "Au 5d": {"electrons_per_atom": 9.7, "centre_eV": -4.46, "lower_mark_eV": -5.6, "upper_mark_eV": -1.9}, "Sn 5s": {"electrons_per_atom": 1.4, "centre_eV": -8.14, "lower_mark_eV": -9.6, "upper_mark_eV": -1.9}, "Sn 5p": {"electrons_per_atom": 2.5, "centre_eV": -4.29, "lower_mark_eV": -6.2, "upper_mark_eV": -1.1}}, "states_at_the_fermi_level_per_eV_per_atom": 0.38, "mean_states_per_eV_per_atom_in_ranges_from_the_fermi_level": {"−1.5 to 0 eV": 1.26, "−0.3 to 0 eV": 0.45, "0 to 0.3 eV": 0.32, "0 to 1.5 eV": 0.32}, "shares_at_the_fermi_level_percent": {"Pd 4d": 56, "Sn 5p": 13, "Sn 5s": 6, "Au 5d": 5, "the rest": 21}, "states_at_the_fermi_level_per_eV_per_atom_of_its_element": {"Pd 4d": 0.32, "Au 5d": 0.11, "Sn 5s": 0.13, "Sn 5p": 0.3}}, "ground_state": {"method": "r²SCAN", "program": "our DFT code", "energy_above_hull_meV_per_atom": 42, "magnetic_order": "none"}, "notes_on_the_results": {"notes": ["Within 1.5 eV of the Fermi level the density of states, per eV and atom and averaged over about 0.1 eV, is highest (1.96) at −0.90 eV. Within 1.5 eV of the Fermi level it is lowest (0.30) at +0.30 eV."]}, "run_times": {"this_property": ["Our DFT code, r²SCAN single point with density of states (6 atoms, 700 k-points, 3,888-point k-mesh for the density of states): 33 s on 16 vCPUs (AMD EPYC)."]}}